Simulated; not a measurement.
{"material": "amorphous Al₄₈Li₃₅Si₁₇ oxide", "nominal_atomic_percent": {"Al": 21.48, "Li": 15.66, "O": 55.26, "Si": 7.61}, "how_its_cells_were_made": "The learned potential PET-MAD-S 1.6 cooled 6 melts of about 102 atoms (starting temperature 3200 to 4100 K) at 88 to 110 K/ps, with its pressure corrected to DFT's, to 45% of their starting temperature, and then to 300 K in a few ps. VASP, in r²SCAN+rVV10 without spin, then relaxed each glass's atoms and volume at 0 K. Springs kept the hot anions from pairing. So fast a quench leaves more disorder than a real glass has, and the composition may really crystallise or unmix.", "cell": "Number 4 of 6. One cell's values scatter about the glass's.", "atoms_in_the_cell": {"Al": 22, "Li": 16, "O": 57, "Si": 8}, "structure": {"method": "A learned potential's quench, last relaxed in r²SCAN+rVV10 by our DFT code.", "cubic_cell_side_angstrom": 10.586, "positions_angstrom": {"Al": [[2.5, 1.39, 2.3], [10.38, 8.33, 9.65], [1.4, 5.72, 2.67], [2.17, 8.23, 4.45], [3.56, 5.95, 6.07], [4.17, 8.31, 7.09], [6.35, 7.88, 1.93], [8.82, 7.64, 6.69], [2.79, 8.22, 9.24], [8.71, 2.2, 0.92], [6.95, 10.15, 6.69], [1.31, 4.26, 7.53], [5.66, 4.08, 5.88], [8.9, 9.66, 1.42], [1.99, 1.36, 7.9], [0.5, 0.66, 10.54], [8.79, 2.63, 8.85], [6.25, 5.91, 7.62], [9.52, 5.66, 8.67], [7.51, 6.03, 4.34], [10.1, 7.65, 3.78], [0.9, 7.22, 6.91]], "Li": [[5.09, 9.23, 4.55], [1.25, 8.92, 1.64], [4.58, 0.18, 7.85], [8.76, 10.37, 4.77], [10.18, 9.93, 7.06], [5.46, 9.01, 10.1], [10.31, 0.79, 3.13], [8.74, 6.72, 1.2], [3.42, 1.47, 10.43], [6.62, 4.12, 9.42], [1.59, 6.11, 10.1], [4.28, 3.25, 8.24], [9.8, 4.77, 5.65], [2.6, 3.73, 4.39], [0.43, 3.91, 10.57], [7.55, 7.29, 9.68]], "O": [[1.9, 0.66, 9.51], [4.42, 4.84, 0.64], [5.11, 7.53, 0.74], [1.66, 5.07, 0.99], [7.74, 8.42, 0.95], [9.88, 1.29, 4.87], [1.53, 7.46, 2.99], [9.92, 6.15, 6.96], [9.23, 3.69, 1.69], [2.41, 3.05, 8.09], [0.45, 0.94, 7.21], [7.65, 6.97, 7.82], [8.7, 7.26, 4.87], [2.47, 9.91, 4.39], [3.81, 0.36, 1.7], [3.35, 6.59, 9.67], [2.35, 8.14, 7.5], [6.89, 6.55, 2.83], [1.41, 8.2, 10.31], [6.03, 0.07, 0.37], [7.45, 2.14, 10.09], [3.05, 4.99, 2.97], [8.48, 9.37, 6.5], [4.65, 0.65, 4.59], [6.52, 5.63, 5.7], [2.91, 2.79, 1.31], [8.73, 0.76, 1.81], [0.56, 4.96, 8.96], [9.99, 2.1, 10.16], [8.73, 1.98, 7.27], [9.43, 6.88, 9.99], [8.57, 4.6, 4.16], [5.72, 9.34, 2.69], [0.61, 7.91, 5.26], [6.71, 0.18, 8.37], [4.22, 9.11, 8.79], [9.95, 6.19, 2.56], [6.05, 5.96, 9.53], [4.66, 6.63, 7.28], [9.82, 9.09, 2.82], [7.08, 0.43, 5.13], [1.04, 0.69, 1.64], [9.94, 9.83, 10.5], [6.21, 2.88, 4.81], [10.38, 8.32, 7.9], [6.15, 1.36, 2.68], [5.42, 9.33, 6.43], [0.18, 3.42, 6.44], [8.49, 4.31, 9.01], [4.86, 1.77, 9.28], [5.88, 4.12, 7.64], [3.1, 0.79, 6.62], [0.57, 4.36, 3.57], [3.97, 4.35, 5.59], [3.56, 7.53, 5.22], [2.46, 1.84, 4.02], [1.9, 5.7, 6.64]], "Si": [[4.73, 6.23, 10.42], [6.09, 1.4, 4.33], [10.08, 1.93, 6.32], [3.1, 4.38, 1.48], [9.65, 4.57, 2.99], [6.24, 1.06, 9.63], [3.09, 0.69, 5.0], [5.39, 0.15, 1.9]]}}, "density": {"method": "The volume that VASP's r²SCAN+rVV10 gave after the learned potential's quench.", "known_error": "It was 4% from the measured density (root mean square) in 45 oxide glasses and dense films.", "g_per_cm3": 2.58}, "thermal_conductivity": {"method": "Calculated by the harmonic theory of Allen and Feldman, in r²SCAN+rVV10 without spin, by our plane-wave PAW DFT code. That relaxed the cell's atoms again at its volume, to 0.003 eV/Å, and found its force constants by perturbation theory, at 500 eV and Γ. They were interpolated to 4×4×4 wavevectors, with the long-ranged forces of the Born charges. A mode's diffusivity sums its couplings to the others by the heat flux, and we gave that sum's delta function a Gaussian's standard deviation of 1.4 meV, which is four spacings of the lower half of the modes. The modes have Bose–Einstein statistics, and the structure is frozen at every temperature. Anharmonicity, the long free paths of sound waves, any electrons' heat and a film's interfaces are left out.", "known_error": "It usually reads low, and it failed its check on films. For about 55 bulk oxide glasses at room temperature, it gave a median 0.8 of the measured value, and 0.65 to 1.1 for eight in ten. About a quarter of those were measured as diffusivities, which we multiplied by our own heat capacities. For 19 oxide and nitride films the median was 0.8 too, but that range was 0.5 to 1.6, and it predicted the changes between one laboratory's films no better than assuming none. In–Zn and In–Ga–Zn oxides read 0.45 to 0.75, and no oxide of Hf or Zr could be checked. Other temperatures are nearly unchecked, and the cold values can be much lower still, as Si₃N₄'s was at 100 K.", "at_300_k_w_per_m_k": 1.26, "along_x_y_and_z_at_300_k_w_per_m_k": [1.27, 1.29, 1.22], "by_temperature_w_per_m_k": {"100 K": 0.54, "150 K": 0.808, "200 K": 1.01, "250 K": 1.15, "300 K": 1.26, "400 K": 1.39, "500 K": 1.47, "600 K": 1.52}}, "dielectric_response": {"method": "Perturbation theory in r²SCAN+rVV10 by our DFT code, on a shifted 2×2×2 mesh, with the ions' part from the harmonic modes at Γ. One soft mode can dominate that part in a cell.", "known_error": "These weren't themselves checked against measurements. In 356 oxide cells both constants were a median 2% above those of a method in VASP, whose static constant erred by about 25% against measured oxides. That one was 1.6 to 1.8 times too high for five of nine films with much La or Zr, and only 0.4 to 0.6 of the four highest measured constants, those of Nb₂O₅, SrTa₂O₆, LaLuO₃ and a bismuth borate.", "electronic_dielectric_constant": 2.52, "static_dielectric_constant": 26.9, "mean_born_charges_e": {"Al": 2.59, "Li": 1.04, "O": -1.72, "Si": 3.05}}, "run_times": ["r²SCAN+rVV10 relaxation, perturbation theory with a field and Allen–Feldman sums in our DFT code (103 atoms): 324 s on 16 vCPUs (AMD EPYC)."]}